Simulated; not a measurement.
{"formula": "Y3W2N6", "space_group": "I4/mmm", "property": "relaxed structure and formation energy", "method": {"name": "r²SCAN", "program": "dft", "known_error": "On compounds other than oxides and halides in our tests, it missed measured formation enthalpies by 0.06 eV per atom and volumes by 1.6% on average. Its competing phases and elements may have used one too. Put on one zero, their energies agreed within 0.13 meV per atom in nine of ten, but about one magnetic run in fifty ended in another state."}, "notes": ["The values with spin–orbit coupling rest on a further run, with no atom moved. All the others leave it out.", "The hull is built from a list of measured and predicted phases of these elements, in the same method. Most of those were relaxed by a learned potential and then loosely by DFT, which in a few left the potential's cell as it was.", "In our tests the cohesive energies of 22 transition metals missed by 0.4 eV per atom on average, and a compound carries its elements' errors in proportion.", "The states at the Fermi level are averaged over about 0.1 eV.", "A label such as Y1 counts that element's sites, in the structure's order.", "The formation energy is relative to hcp Y (ferromagnetic in r²SCAN, unlike the real metal; the moments lower it by about 40 meV per atom), bcc W and N₂ molecules.", "Our list of phases has no other structure of this formula, so none was compared."], "structure": {"cell": {"a": 3.929, "c": 18.7}, "sites": [["Y", "2a", 0, 0, 0], ["Y", "4e", 0, 0, 0.1824], ["W", "4e", 0, 0, 0.4061], ["N", "4e", 0, 0, 0.3005], ["N", "8g", 0, 0.5, 0.0858]], "relaxed_in": "r²SCAN", "before_relaxation": {"source": "a guess, made by putting other elements into a known structure and scaling its cell", "space_group": "I4/mmm", "cell": {"a": 3.793, "c": 19.743}, "sites": [["Y", "2a", 0, 0, 0], ["Y", "4e", 0, 0, 0.1798], ["W", "4e", 0, 0, 0.3978], ["N", "4e", 0, 0, 0.3063], ["N", "8g", 0, 0.5, 0.0864]]}}, "values": {"formation_energy_eV_per_atom": -1.265, "energy_above_hull_meV_per_atom": 103, "cohesive_energy_eV_per_atom": 6.45, "band_gap_eV": 0.0, "states_at_fermi_level_per_eV_per_atom": 0.21, "unenhanced_sommerfeld_coefficient_mJ_per_K2_per_mol_of_atoms": 0.51, "density_g_per_cm3": 8.27, "volume_Å3_per_atom": 13.12, "magnetic_order": "none", "formation_energy_with_spin_orbit_eV_per_atom": -1.259, "band_gap_with_spin_orbit_eV": 0.0, "states_at_fermi_level_with_spin_orbit_per_eV_per_atom": 0.22, "dimensions_of_bonding": 3, "is_polar": false, "nearest_neighbours_Å": {"W–N": 1.97, "Y–N": 2.21}, "neighbours": {"Y1": "8 N at 2.54 Å, 8 W at 3.29 Å and 2 Y at 3.41 Å [YN₈ cube]", "Y2": "9 N (1 at 2.21, 4 at 2.67 and 4 at 2.80 Å), 4 W at 3.23 Å and 1 Y at 3.41 Å", "W": "5 N (4 at 1.97 and 1 at 1.98 Å), 8 Y (4 at 3.23 and 4 at 3.29 Å) and 1 W at 3.51 Å", "N1": "1 W at 1.98 Å and 5 Y (1 at 2.21 and 4 at 2.80 Å)", "N2": "2 W at 1.97 Å (171° apart) and 4 Y (2 at 2.54 and 2 at 2.67 Å)"}, "lowest_mixture_of_other_formulas": [{"formula": "YWN3", "space_group": "Pnma", "share_of_atoms": 0.682, "formation_energy_eV_per_atom": -1.223, "structure_is_from": "our own calculations"}, {"formula": "YN", "space_group": "Fm-3m", "share_of_atoms": 0.273, "formation_energy_eV_per_atom": -1.959, "structure_is_from": "the Materials Project"}, {"formula": "W", "share_of_atoms": 0.045}], "energy_above_that_mixture_meV_per_atom": 103}, "notes_on_the_results": {"notes": ["DFT reaches this structure both by itself and after a learned potential has taken the relaxation's first steps. No distortion of lower symmetry was looked for, except any that an order of spins or orbitals brings, so the crystal may be unstable against one.", "No lower state came from starting with parallel spins."]}, "run_times": {"relaxation_and_ground_state": ["The learned potential PET-MAD, first guess at the structure, which DFT may not use (11 atoms): 14 s on 4 vCPUs (AMD EPYC).", "r²SCAN single point, 6 runs (11 atoms): from 7 s (243 k-points, light settings) to 12 s (243 k-points, spin-polarised, light settings) on 4 vCPUs (AMD EPYC), summing to 59 s.", "r²SCAN relaxation, 2 runs (11 atoms): 9 s (256 k-points, 7 steps) and 10 s (675 k-points, 6 steps) on 16 vCPUs (AMD EPYC).", "r²SCAN relaxation (11 atoms, 100 k-points, 7 steps): 12 s on 4 vCPUs (AMD EPYC).", "r²SCAN single point with band energies (11 atoms, 400 k-points, bands at 157 k-points): 7 s on 16 vCPUs (AMD EPYC).", "r²SCAN single point with density of states (11 atoms, 144 k-points, 1,152-point k-mesh for the density of states): 13 s on 4 vCPUs (AMD EPYC).", "r²SCAN+SOC single point with density of states (11 atoms, 144 k-points, 1,152-point k-mesh for the density of states): 10 s on 16 vCPUs (AMD EPYC).", "Together these used 16 vCPU-minutes."]}}